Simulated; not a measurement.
{"formula": "Cr2MnFeAl2", "space_group": "P4mm", "property": "magnetic ground state among collinear orders", "method": {"name": "r²SCAN", "program": "dft", "known_error": "On metals of V to Ni other than oxides and halides in our tests, it told rightly whether a magnet has a net moment or is an antiferromagnet in 82 of 96, made strong magnets' net moments 14% too large on average, and gave moments to 13 of 22 that have no magnetic order. Its competing phases and elements may have used any of our builds. Put on one zero, their energies agreed within 0.13 meV per atom in nine of ten, but about one magnetic run in fifty ended in another state."}, "notes": ["The moments are spins alone, and a site's is that within a sphere whose radius is about 0.4 of its atom's shortest bond.", "A label such as Cr1 counts that element's sites, in the structure's order.", "r²SCAN puts the magnetic metals Cr, Fe and Co too low in energy beside many of their compounds, so one that has been made can seem unstable, most of all where that element is among its competing phases.", "Plain r²SCAN's moments in the antiferromagnetic metals that we tested were about right where the measured ones are large, but 1 to 2 μB too high where those are about 2 μB or less. Plain r²SCAN also gives moments, small or large, to many metals that have no magnetic order.", "r²SCAN's large moments on Cr made several metals' volumes over 5% too large in our tests."], "caution": "Some of these results are doubtful; see the notes after them.", "values": {"magnetic_order": "antiferromagnetic", "kind_of_order_is_decided_in_this_method": true, "net_moment_μB_per_formula_unit": 0.0, "site_moments_μB": {"Cr1": [2.63, -2.63], "Cr2": [3.21, -3.21], "Mn": [3.62, -3.62], "Fe": [2.16, -2.16]}, "list_of_orders": [{"order": "the ground state's order (spins opposed in half of the Cr1–Fe pairs at 2.53 Å, none of the Fe–Mn pairs at 3.07 Å, all of the Cr1–Cr2 pairs at 3.20 Å and none at 6.14 Å)", "energy_meV_per_magnetic_atom": -312}, {"order": "spins opposed in half of the Cr1–Fe pairs at 2.53 Å, none of the Fe–Mn pairs at 3.07 Å, all of the Cr1–Cr2 pairs at 3.20 Å and all at 6.14 Å", "energy_meV_per_magnetic_atom": -302}, {"order": "spins opposed in half of the Cr1–Fe pairs at 2.53 Å, all of the Fe–Mn pairs at 3.07 Å, all of the Cr1–Cr2 pairs at 3.20 Å and none at 6.14 Å", "energy_meV_per_magnetic_atom": -288}, {"order": "Cr opposed to Mn and Fe (spins opposed in all of the Cr1–Fe pairs at 2.53 Å, none of the Fe–Mn pairs at 3.07 Å, none of the Cr1–Cr2 pairs at 3.20 Å and none at 6.14 Å) (1.3 to 3.0 μB on Cr and 2.6 μB on Fe)", "energy_meV_per_magnetic_atom": -235}, {"order": "Cr opposed to Mn and Fe (spins opposed in all of the Cr1–Fe pairs at 2.53 Å, none of the Fe–Mn pairs at 3.07 Å, none of the Cr1–Cr2 pairs at 3.20 Å and none at 6.14 Å)", "energy_meV_per_magnetic_atom": -228}, {"order": "Cr opposed to Mn (spins opposed in none of the Cr1–Fe pairs at 2.53 Å, all of the Fe–Mn pairs at 3.07 Å, none of the Cr1–Cr2 pairs at 3.20 Å and none at 6.14 Å) (0.6 μB on Fe)", "energy_meV_per_magnetic_atom": -199}, {"order": "Cr and Mn opposed to Fe (spins opposed in all of the Cr1–Fe pairs at 2.53 Å, all of the Fe–Mn pairs at 3.07 Å, none of the Cr1–Cr2 pairs at 3.20 Å and none at 6.14 Å)", "energy_meV_per_magnetic_atom": -74}, {"order": "parallel spins", "energy_meV_per_magnetic_atom": 0}]}, "structure": {"cell": {"a": 2.963, "c": 9.344}, "sites": [["Cr", "1a", 0, 0, 0], ["Cr", "1a", 0, 0, 0.3427], ["Mn", "1b", 0.5, 0.5, 0.5209], ["Fe", "1b", 0.5, 0.5, 0.8491], ["Al", "1a", 0, 0, 0.6993], ["Al", "1b", 0.5, 0.5, 0.1687]], "relaxed_in": "r²SCAN", "starting_structure": "a calculated one, made by putting other elements into a structure from the Materials Project or the Crystallography Open Database and relaxing it with the learned potential PET-OMat"}, "ground_state": {"method": "r²SCAN", "program": "dft", "energy_above_hull_meV_per_atom": 133}, "notes_on_the_results": {"notes": ["By their coarse meshes of k-points, the list's energies can be several meV off.", "Spins are opposed in half of the Cr1–Fe pairs at 2.53 Å and in half of the Cr2–Mn pairs at 2.68 Å.", "This is the lowest state found from 50 collinear starts. The list's distances and energies, per Cr or Mn or Fe atom, are from rougher runs with fewer k-points, on one structure close to the final one. With the two compared states relaxed and with the full k-points, this state lies 50 meV per Cr or Mn or Fe atom below the state that parallel spins led to. Some spins of a parallel start turned over by themselves, so there is no relaxed parallel state to compare with. The list leaves out further states, from −214 up.", "In its magnetic order, a distortion strains the crystal by up to 0.9%, which is averaged out in the structure that is given."]}}